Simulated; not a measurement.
{"formula": "AuSiTe", "space_group": "C2/m", "property": "Bader charges", "method": {"name": "r²SCAN+rVV10, with Bader's analysis of the density", "program": "our DFT code", "known_error": "In our tests on over 100 crystals, our DFT code's and VASP's mean charges of an element differed by 0.01 e in the median, and by about 0.3 e at most, in perchlorates, where our DFT code's match a calculation with all the electrons."}, "notes": ["A Bader charge is not an oxidation state: in a salt it's usually smaller, and in an alloy it also counts how the atoms share the space.", "Our own script averages the atoms' charges, and gives any maximum of the density on a bond between two like atoms of a non-metal or metalloid to those atoms.", "Electrons between the atoms, as in an electride, count as an atom's unless the density has a maximum there.", "The values leave out spin–orbit coupling."], "structure": {"cell": {"a": 11.581, "b": 3.179, "c": 9.44, "beta": 123.65}, "sites": [["Au", "4i", 0.2193, 0, 0.3363], ["Si", "4i", 0.1121, 0, 0.6222], ["Te", "4i", 0.0643, 0, 0.8568]], "relaxed_in": "r²SCAN+rVV10", "starting_structure": "a calculated one from the Alexandria database"}, "values": {"mean_charges_e": {"Au": -0.71, "Si": 0.91, "Te": -0.2}, "mean_basin_volumes_Å3": {"Au": 25.6, "Si": 14.3, "Te": 32.5}}, "ground_state": {"method": "r²SCAN+rVV10", "program": "our DFT code", "energy_above_hull_meV_per_atom": 64, "magnetic_order": "none"}, "run_times": {"this_property": ["Our DFT code, r²SCAN+rVV10 single point with Bader charges (6 atoms, 675 k-points): 12 s on 16 vCPUs (AMD EPYC)."]}}